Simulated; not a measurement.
{"formula": "HoIrSn", "space_group": "P-62m", "property": "Mössbauer parameters", "of": {"nucleus": "119Sn"}, "method": {"name": "r²SCAN", "program": "our DFT code", "known_error": "In our tests its isomer shifts missed 27 measured ones by 0.12 mm/s on average, and its splittings were typically a quarter off, and too large for tin(II)."}, "notes": ["The parameters are for atoms at rest. Velocities are for the γ ray of 23.87 keV. The splitting has the sign of eQVzz, for the excited level's tabulated quadrupole moment Q of −132 mb (Stone, IAEA, INDC(NDS)-0833, 2021).", "The isomer shift is against CaSnO₃ or SnO₂, from the density at the nucleus by a straight line that is fitted to the measured shifts of 27 sites. How well it ranks similar crystals hasn't been tested. Any hyperfine field from the 4f moments of Ho is left out.", "Spin–orbit coupling is left out, which can move the gradients at and beside Ir and Sn. In our tests it moved some heavy elements' by next to nothing, and Bi's in Bi₂Se₃ by over half.", "Where the asymmetry is near 1, the signs and Vzz's axis say little.", "The remaining notes are on the crystal's structure and ground state.", "Ho is calculated as trivalent, with its 4f electrons held in the core, so their moment and levels are left out. Its PAW file is pslibrary's, regenerated with an added f projector that was set by agreement with VASP.", "The ground state's values with spin–orbit coupling are our DFT code's without it, plus the changes that VASP finds in r²SCAN, since our DFT code can't add it with our PAW files that hold 4f electrons in the core."], "caution": "The crystal's structure or ground state is in some doubt; see the notes after the results.", "structure": {"cell": {"a": 7.46, "c": 3.874}, "sites": [["Ho", "3f", 0.4052, 0, 0], ["Ir", "1a", 0, 0, 0], ["Ir", "2d", "1/3", "2/3", 0.5], ["Sn", "3g", 0.7388, 0, 0.5]], "relaxed_in": "r²SCAN", "starting_structure": "a calculated one from the Materials Project"}, "values": {"sites": {"Sn": {"isomer_shift_mm_per_s": 1.61, "quadrupole_splitting_mm_per_s": 0.36, "Vzz_1e21_V_per_m2": -3.87, "asymmetry": 0.92, "Vzz_axis": "at right angles to c"}}}, "ground_state": {"method": "r²SCAN", "program": "our DFT code", "energy_above_hull_meV_per_atom": 0, "magnetic_order_without_4f_moments": "none"}, "notes_on_the_results": {"notes": ["By Löwdin's projections, Sn's valence shell holds 1.33 s and 2.87 p electrons, of which the p orbital along the axis of Vzz holds 0.99 electrons, and the two across it 0.94 each on average. These counts move charge from anions to cations, so they compare only between sites with like neighbours, and to about 0.03 electron. In our tests an imbalance of under 0.2 electron followed the gradient poorly. In a few test crystals an s electron was worth about +3.6 mm/s of shift, and a p electron −0.4.", "The remaining notes are on the crystal's structure and ground state.", "Learned potentials relaxed some other structures of this formula and put them higher, and DFT didn't calculate them, so one may still be lower."]}, "run_times": {"this_property": ["Our DFT code, r²SCAN single point with electric field gradients (9 atoms, 2,541 k-points): 19 s on 16 vCPUs (AMD EPYC).", "Our DFT code, r²SCAN single point with electric field gradients (9 atoms, 1,377 k-points): 38 s on 4 vCPUs (AMD EPYC).", "Our DFT code, r²SCAN single point (9 atoms, 637 k-points): 31 s on 4 vCPUs (AMD EPYC).", "Together these used 9.7 vCPU-minutes."]}}